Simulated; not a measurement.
{"formula": "Ca2Ag3Au4", "space_group": "Fmmm", "property": "plasma frequency and Fermi velocity", "method": {"name": "r²SCAN", "program": "The DFT code and BoltzTraP2 26.3.1", "known_error": "In our tests on 28 metals, its plasma frequencies missed the measured ones by 13% in the median and were mostly too high, most of all in the magnets Fe and FeSn, at 1.7 and 2.6 times the measured."}, "notes": ["BoltzTraP2 interpolated the bands from 3768 irreducible k-points. The sums over the Fermi surface are at 300 K, without spin–orbit coupling. The plasma frequency is Drude's, unscreened. All electrons are taken to have one mean free path λ, which isn't calculated. Correlations that make electrons heavier are left out."], "values": {"plasma_frequency_eV": 4.66, "rms_fermi_velocity_1e5_m_per_s": 7.26, "resistivity_times_mean_free_path_1e-16_ohm_m2": 17.6, "lowest_plasma_frequency_eV": 4.43, "highest_plasma_frequency_eV": 4.93, "resistivity_times_mean_free_path_along_best_axis_1e-16_ohm_m2": 16.1, "resistivity_times_mean_free_path_along_worst_axis_1e-16_ohm_m2": 19.8}, "structure": {"cell": {"a": 5.478, "b": 9.441, "c": 14.139}, "sites": [["Ca", "8i", 0, 0, 0.3555], ["Ag", "4a", 0, 0, 0], ["Ag", "8e", 0.25, 0.25, 0], ["Au", "16m", 0, 0.1629, 0.171]], "relaxed_in": "r²SCAN", "starting_structure": "a calculated one from the Alexandria database"}, "ground_state": {"method": "r²SCAN", "program": "dft", "energy_above_hull_meV_per_atom": 55, "magnetic_order": "none"}, "notes_on_the_results": {"notes": ["The plasma frequency is 4.93 eV along a, 4.61 along b and 4.43 along c, with a root mean square of 4.66. On their own k-mesh, these sums have 0.32 states per eV and atom at the Fermi level.", "The resistivity times λ is 16.1 × 10⁻¹⁶ Ω m² along a, 17.5 along b and 19.8 along c, with a harmonic mean of 17.6."]}, "run_times": {"this_property": ["r²SCAN single point with band energies (9 atoms, 245 k-points, bands at 88 k-points): 24 s on 4 vCPUs (AMD EPYC).", "r²SCAN single point with band energies, 12 runs (9 atoms, 245 k-points): from 12 s (bands at 195 k-points) to 42 s (bands at 942 k-points) on 16 vCPUs (AMD EPYC), summing to 5.4 min.", "BoltzTraP2, band interpolation and Boltzmann transport, 4 runs (9 atoms, 6 bands): from 12 s (88 irreducible k-points) to 22 s (1,337 irreducible k-points) on 4 vCPUs (AMD EPYC), summing to 63 s.", "BoltzTraP2, band interpolation and Boltzmann transport (9 atoms, 6 bands, 3,768 irreducible k-points): 45 s on 32 vCPUs (Intel Xeon).", "Together these used 1.9 vCPU-hours."]}}